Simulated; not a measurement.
{"formula": "In2O3", "space_group": "Pnma", "property": "point defect", "of": {"defect": "In vacancy", "site_is_one_of": [["In", "4c", 0.2022, 0.25, 0.1863], ["In", "4c", 0.2607, 0.25, 0.9465]]}, "method": {"name": "r²SCAN supercell at one k-point, searched from several starting structures in PBEsol, corrected for its size, and set against HSE06's band edges", "program": "VASP 6.6.1, with our DFT code for the band edges and the permittivity, and pydefect 0.10.1 for the correction"}, "notes": ["Charges from +1 to −3 were calculated, in a supercell of 120 atoms whose images lie 11.1 Å apart. There, at one mean-value k-point, away from Γ, VASP relaxed 20 defect structures with PBEsol, and then, with r²SCAN, the best at each charge that the defect held. A relaxation stops, often at its first step in the second functional, once it is predicted to gain under 4 meV more in the first or 8 meV in the second, and that gain is counted. One that runs out of steps may have up to 50 meV left. The size correction (after Kumagai and Oba) uses a static permittivity of 26 to 46 by axis.", "The remaining notes are on the crystal's structure and ground state.", "The gap of an oxide of Zn, Cd, In or tetravalent Sn in r²SCAN is often half the real one."], "caution": "Some of these results are doubtful; see the notes after them.", "values": {"stable_charges": null, "transition_levels": null, "formation_energy_with_fermi_level_at_valence_band_top_eV": null, "formation_energy_with_fermi_level_in_mid_gap_eV": null}, "structure": {"cell": {"a": 5.733, "b": 3.162, "c": 13.083}, "sites": [["In", "4c", 0.2022, 0.25, 0.1863], ["In", "4c", 0.2607, 0.25, 0.9465], ["O", "4c", 0.0181, 0.25, 0.4078], ["O", "4c", 0.1505, 0.25, 0.7766], ["O", "4c", 0.3802, 0.25, 0.5669]], "relaxed_in": "r²SCAN", "starting_structure": "a calculated one from the Open Quantum Materials Database"}, "ground_state": {"method": "r²SCAN", "program": "our DFT code", "energy_above_hull_meV_per_atom": 223, "magnetic_order": "none"}, "notes_on_the_results": {"notes": ["The band edges are HSE06's, by our DFT code, 1.7 eV apart. Aligned by the mean electrostatic potential, HSE06's valence-band top lies 0.71 eV below r²SCAN's, and its conduction-band bottom 0.07 eV above r²SCAN's, whose gap is 0.90 eV with the supercell's settings. Unless it is said below, a deep level stays put while those edges move, so its depth changes by that edge's shift.", "The defect's levels aren't settled, since at a charge of −1 and −3 the whole cell rearranged. Started from the same rearrangement, the perfect supercell falls by 6.21 eV in PBEsol, so at the search's rough settings the crystal itself isn't stable.", "These further numbers aren't settled. States at a charge of −1 and −3 aren't counted, since the whole cell rearranged. If they are counted, then by r²SCAN's own states, at −1 and −3, (−1/−3) lies 0.24 eV below the conduction-band bottom. A rearranged cell's energy may include the 6.21 eV that the perfect supercell gains too. The formation energy in mid-gap is then −4.04 eV, under the conditions of growth that favour the defect most.", "The remaining notes are on the crystal's structure and ground state.", "The crystal lies 223 meV per atom above another structure of this formula, a measured one (COD 2310009) in space group Ia-3."], "on_the_method": {"known_error": "This sort of defect wasn't checked systematically, but donors' levels deeper than 0.1 eV were 0.4 eV from measured ones on average, and anion vacancies' 0.6 eV; formation energies were 0.5 eV off for Schottky and Frenkel pairs, nearly all in halides, and a like calculation of neutral oxygen vacancies was 0.8 eV off."}}, "run_times": {"this_property": ["Our DFT code, r²SCAN single point (20 atoms, 40 k-points): 22 s on 4 vCPUs (Intel Xeon).", "Our DFT code, HSE06 single point with band energies (20 atoms, 72 k-points, bands at 2 k-points): 2.8 min on 16 vCPUs (AMD EPYC).", "Our DFT code, r²SCAN single point with band energies (20 atoms, 135 k-points, bands at 4 k-points): 21 s on 4 vCPUs (Intel Xeon 6975P-C).", "Our DFT code, r²SCAN DFPT Γ-point phonons, permittivity and Born charges with their ground state (20 atoms, 100 k-points, 448-point k-mesh for the density and further k-points of its own for the field's response): 4.6 min on 16 vCPUs (AMD EPYC).", "pydefect, finite-size charge corrections, 29 runs: 2 to 3 s each on 4 vCPUs (AMD EPYC), summing to 79 s.", "Its runs, timed or not, include those on the perfect crystal, and any on an element, but not those behind its hull of competing phases."]}}